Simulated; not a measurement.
{"film": "amorphous In–Zn oxide (In:Zn = 1:1)", "defect": "one added H", "method": "Plane-wave PAW DFT in VASP 6.6.1, with the potentials In_d, Ga_d_GW, Zn, O and H, at 450 eV, in a periodic amorphous cell of about 72 metal atoms, made self-consistent at the one k-point (¼, ¼, ¼). Each run begins with a rough one in PBEsol, which in a charged cell gives a BRMIX warning, as it starts from neutral atoms. Every run is a single point at a structure that r²SCAN relaxed in our DFT code, in a cell that a learned potential had quenched. A defect's structure is a minimum from a search about one site. It needn't be the lowest there, nor its charge the stable one. The cell has one defect for about 100 O, and a uniform background cancels any charge. Its O are matched to the perfect film's by the least movement, which also names any vacant site, and a distance from the defect is from the nearest of that site and its H. r²SCAN and LAK are meta-GGAs, and HSE06 is a screened hybrid. A quadrupole coupling, as NMR sees it, is C_Q = eQV_zz/h, where V_zz is the largest principal value in size of the electric field gradient at the nucleus, with the atoms at rest and no spin. η is that tensor's asymmetry, from 0 to 1, and near 1 the sign of C_Q means little. Q is 2.85783 for ²H, −25.58 for ¹⁷O, 772 for ¹¹⁵In, 107 for ⁷¹Ga and 122 for ⁶⁷Zn, in mb (Pyykkö, Mol. Phys. 116, 1328, 2018), the last good to 8%. The cores are frozen, so their polarisation is left out. The atoms described are any H, any hydroxyl's O, the nearest metal to any H on metal and, where electrons are trapped, the nearby metal or pair of metals whose spheres gain most s electrons in r²SCAN. Beside an H, those must also match the metals that hold the electrons in our DFT code. If that leaves no O or no metal, the most changed one is added, which is that within 4 Å whose 1s level the defect moves most, up or down. In, Ga and Zn count as bonded to O within 2.65, 2.35 and 2.5 Å, and to H within 2.45, 2.2 and 2.25, and H to O within 1.3.", "film's_making": "The film is modelled by 7 cubic, periodic and stoichiometric cells of 162 atoms, with no surface and no hydrogen of their own. A learned potential cooled each from a melt, at 10 K/ps from 1,900 to 700 K, at no pressure. 5 more of this film's cells were dropped for beginning to crystallise. r²SCAN relaxed the cells to zero pressure, though a cube keeps a shear stress of about 1 GPa, and aged them: it put a vacancy (neutral, and +2) or a proton at each O, or a hydride beside each metal atom, relaxed, undid that and relaxed again, and kept any form that was over 0.04 eV lower with no O–O or metal–metal bond. A wider search can still find lower ones. A sputtered or ALD film isn't made so, and its structure may differ.", "known_errors": "Against PySCF's r²SCAN with all electrons in 11 small molecules, the gradients at In, Ga and Zn were on average 10 to 12% too small with the usual potentials, and 2 to 4% with semicore ones, which free the next s and p shells. With either they were about 4% too small at O, and 3% too large at H. In four cells of amorphous InGaZnO₄, semicore potentials raised In's by 10%, Ga's by 9% and Zn's by 4%. No value here is corrected for that. In five defects' cells with the usual potentials, a cutoff of 600 eV or four k-points moved an element's in r²SCAN by under 1% on average. No larger cell was tried, and no second code has repeated a film.", "lab_check": "Against seven measured couplings of Zn, Ga and O in crystalline oxides and hydroxides, r²SCAN's median miss was 20%, which misses our bar of 15%, LAK's 20% and HSE06's 18%. r²SCAN's were 20 to 26% too small at three Ga, 43% at the one Zn, and up to 17% too large at three O. With semicore potentials, which we tried afterwards, its median miss was 18%. We found none at In or H, or in a film.", "series": "Quadrupole couplings: added H atoms in amorphous In–Zn oxide (In:Zn = 1:1)", "cell": {"name": "cell 7, site 151", "atoms_with_no_defect": "In36 Zn36 O90", "side_Å": 12.81, "film's_density_g/cm³": 6.32}, "charge": "−1", "hydrogen_is": "H on metal", "atoms_within_4_Å_of_the_defect_or_described_below,_by_their_numbers_in_this_cell,_xyz_in_Å": "H 162: 0.00 0.00 0.00; Zn 47: -0.10 -1.33 -0.90; In 23: 0.80 -0.16 1.85; O 151: -0.90 1.14 1.89; Zn 46: -2.28 0.32 0.63; Zn 41: 2.38 0.33 -1.17; O 76: 2.45 0.86 0.72; O 159: -0.21 -2.81 0.39; O 150: 1.81 -1.50 -1.64; O 84: -2.26 1.78 -0.65; O 107: -0.85 -1.18 -2.63; Zn 59: -0.24 2.80 1.24; O 101: 2.28 -1.64 1.67; O 137: -2.96 -1.48 0.52; O 105: -0.94 -1.38 2.97; Zn 43: 2.26 -2.57 -0.05; O 104: 0.15 3.48 -0.87; O 90: 1.97 1.44 -2.70; In 13: 0.14 2.56 -2.79; In 31: -1.86 -2.87 1.68; O 143: 1.38 0.79 3.57; Zn 39: -2.47 -0.16 -3.06", "about_this_form": ["This form came from a search for H on metal, which usually isn't the lowest at this charge: in r²SCAN a hydroxyl beside a metal–metal bond is often lower.", "The film doesn't go back once this defect is undone, so its changes include a lasting rearrangement."], "nuclei": [{"nucleus": "²H of atom 162", "is": "an H on metal", "neighbours_(and_how_many_O_each_metal_has)": "Zn at 1.60 Å (3 O), In at 2.02 Å (5 O); nearest O at 2.38 and 2.69 Å", "C_Q_MHz": {"r²SCAN": 0.058, "LAK": 0.06, "HSE06": 0.059}, "η": {"r²SCAN": 0.26, "LAK": 0.26, "HSE06": 0.27}}, {"nucleus": "¹⁷O of atom 143", "is": "the most changed O within 4 Å", "neighbours_(and_how_many_O_each_metal_has)": "Zn at 1.84 Å (4 O), Zn at 1.86 Å (4 O), In at 2.05 Å (5 O)", "from_the_defect_Å": 3.91, "in_the_perfect_film": "Zn at 1.87 Å (4 O), Zn at 1.92 Å (4 O), In at 2.04 Å (5 O)", "moved_from_there_Å": 0.48, "in_the_perfect_film_in_r²SCAN": {"C_Q_MHz": 3.49, "η": 0.76}, "C_Q_MHz": {"r²SCAN": 4.58, "LAK": 4.15, "HSE06": 4.83}, "η": {"r²SCAN": 0.55, "LAK": 0.56, "HSE06": 0.57}}, {"nucleus": "⁶⁷Zn of atom 47", "is": "the nearest metal to an H on metal", "neighbours": "O at 1.89, 1.97 and 2.06 Å; H at 1.60 Å; nearest metal Zn at 2.80 Å", "from_the_defect_Å": 1.6, "in_the_perfect_film": "O at 1.88, 1.97, 2.03 and 2.10 Å; nearest metal Zn at 2.89 Å", "moved_from_there_Å": 0.21, "in_the_perfect_film_in_r²SCAN": {"C_Q_MHz": -21.9, "η": 0.27}, "C_Q_MHz": {"r²SCAN": -19.0, "LAK": -19.3, "HSE06": -19.9}, "η": {"r²SCAN": 0.95, "LAK": 0.98, "HSE06": 0.95}}], "other_atoms_within_4_Å": {"columns": "the atom (and its neighbours), its distance from the defect in Å, C_Q in MHz in the perfect film in r²SCAN, the same here in r²SCAN, LAK and HSE06, and η here in r²SCAN", "rows": ["In 23 (5 O and 1 H, was 5 O) 2.02 237 241 241 255 0.50", "O 151 (In2Zn2, was InZn3) 2.38 2.79 -2.47 -2.42 -2.53 0.40", "Zn 46 (4 O) 2.39 -21.0 -21.5 -22.0 -22.6 0.86", "Zn 41 (4 O) 2.67 16.7 18.7 19.2 19.1 0.69", "O 76 (In2Zn2) 2.69 1.12 -0.68 0.67 -0.62 0.84", "O 159 (InZn2) 2.84 -3.54 3.63 3.37 3.83 0.85", "O 150 (Zn4) 2.86 -2.06 2.35 2.31 2.36 0.75", "O 84 (InZn2) 2.95 -4.43 -4.27 -4.04 -4.50 0.75", "O 107 (InZn2) 3.00 1.99 1.62 1.49 1.76 0.90", "Zn 59 (4 O) 3.08 -18.1 31.9 32.5 32.5 0.64", "O 101 (In2Zn2) 3.26 2.65 2.10 1.99 2.17 0.24", "O 137 (In2Zn) 3.36 5.26 5.39 5.00 5.66 0.38", "O 105 (In3Zn) 3.41 2.16 -1.22 -1.13 -1.33 0.99", "Zn 43 (4 O) 3.42 14.5 -14.3 -14.5 -14.7 0.97", "O 104 (In2Zn2) 3.58 -2.71 -2.64 -2.42 -2.82 0.92", "O 90 (In2Zn, was In3Zn) 3.64 -2.19 -2.71 -2.51 -2.91 0.55", "In 13 (5 O) 3.79 -176 177 174 188 0.43", "In 31 (6 O) 3.81 134 -79 -78 -85 0.79", "Zn 39 (5 O) 3.93 -30.3 30.2 30.8 30.5 0.86"]}, "run_times": ["r²SCAN ground state, with core levels and field gradients, in VASP, 2 runs (162 to 163 atoms): 658 to 746 s each on 16 vCPUs (AMD EPYC).", "LAK ground state, with core levels and field gradients, in VASP (163 atoms): 602 s on 16 vCPUs (AMD EPYC).", "HSE06 ground state, with core levels and field gradients, in VASP (163 atoms): 2,344 s on 16 vCPUs (Intel Xeon)."]}